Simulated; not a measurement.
{"formula": "CaLaBi", "space_group": "I4/mmm", "property": "plasma frequency and Fermi velocity", "method": {"name": "r²SCAN+rVV10", "program": "The DFT code and BoltzTraP2 26.3.1", "known_error": "In our tests on 28 metals, its plasma frequencies missed the measured ones by 13% in the median and were mostly too high, most of all in the magnets Fe and FeSn, at 1.7 and 2.6 times the measured."}, "notes": ["BoltzTraP2 interpolated the bands from 264 irreducible k-points. The sums over the Fermi surface are at 300 K, without spin–orbit coupling. The plasma frequency is Drude's, unscreened. All electrons are taken to have one mean free path λ, which isn't calculated. Correlations that make electrons heavier are left out.", "These are the figures of the magnetic order that is given, and can change much with that order.", "The remaining notes are on the crystal's structure and ground state.", "Another structure of this formula, one from OQMD in space group I4/mmm too but with its atoms arranged differently, lies 22 meV per atom below the crystal."], "caution": "The crystal's structure or ground state is in some doubt; see the notes after the results.", "structure": {"cell": {"a": 4.688, "c": 17.876}, "sites": [["Ca", "4e", 0, 0, 0.1772], ["La", "4c", 0, 0.5, 0], ["Bi", "4e", 0, 0, 0.3581]], "relaxed_in": "r²SCAN+rVV10", "starting_structure": "a calculated one, made by putting other elements into a structure from the Materials Project or the Crystallography Open Database and relaxing it with the learned potential PET-OMat"}, "values": {"plasma_frequency_eV": 3.49, "rms_fermi_velocity_1e5_m_per_s": 4.96, "resistivity_times_mean_free_path_1e-16_ohm_m2": 21.2, "lowest_plasma_frequency_eV": 0.85, "highest_plasma_frequency_eV": 4.23, "resistivity_times_mean_free_path_along_best_axis_1e-16_ohm_m2": 14.5, "resistivity_times_mean_free_path_along_worst_axis_1e-16_ohm_m2": 287, "spin_polarisation_of_current_percent": 23}, "ground_state": {"method": "r²SCAN+rVV10", "program": "dft", "energy_above_hull_meV_per_atom": 27, "magnetic_order": "ferromagnetic", "kind_of_order_is_decided_in_this_method": false}, "notes_on_the_results": {"notes": ["The plasma frequency is 4.23 eV in the ab plane and 0.85 along c, with a root mean square of 3.49.", "The resistivity times λ is 14.5 × 10⁻¹⁶ Ω m² in the ab plane and 287 along c, with a harmonic mean of 21.2.", "The mean plasma frequency is 2.73 eV for the majority spin and 2.17 eV for the minority spin, which add in squares. In these sums the two spins have 0.30 and 0.32 states per eV and atom, with root-mean-square velocities of 5.58 and 4.31 × 10⁵ m/s. With one relaxation time, the current's spin polarisation is 23%, in favour of the majority spin.", "The remaining notes are on the crystal's structure and ground state.", "The magnetic order is undecided, since the lowest states are too close to rank with confidence. DFT often gives a metal weak moments that the real one lacks, so this one's may not be real."]}, "run_times": {"this_property": ["r²SCAN+rVV10 single point with band energies, 5 runs (6 atoms, 512 k-points, spin-polarised): from 14 s (bands at 46 k-points) to 37 s (bands at 320 k-points) on 16 vCPUs (AMD EPYC), summing to 2.1 min.", "BoltzTraP2, band interpolation and Boltzmann transport, 3 runs (6 atoms, 8 bands): from 3 s (46 irreducible k-points) to 4 s (264 irreducible k-points) on 4 vCPUs (Intel Xeon), summing to 11 s.", "Together these used 35 vCPU-minutes."]}}